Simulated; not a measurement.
{"formula": "Rb3SrHg2Cl9", "space_group": "P-3m1", "property": "electric field gradients and quadrupole couplings", "method": {"name": "r²SCAN+rVV10", "program": "dft", "known_error": "These runs use's own PAW data, which differ from the ground state's."}, "notes": ["The gradients are for atoms at rest. Vzz is the tensor's principal value of largest size. A coupling is the size of eQVzz/h, for the isotope's tabulated quadrupole moment Q (Stone, IAEA, INDC(NDS)-0833, 2021). A site's number counts its element's sites in the structure's order.", "Spin–orbit coupling is left out, which can move the gradients at and beside Hg. In our tests it moved some heavy elements' by next to nothing, and Bi's in Bi₂Se₃ by over half.", "We haven't compared a gradient at Hg with measurement, so the known error doesn't cover it.", "The remaining notes are on the crystal's structure and ground state.", "The gap of a halide in r²SCAN+rVV10 is typically 25 to 35% too narrow, by our tests."], "structure": {"cell": {"a": 7.519, "c": 9.497}, "sites": [["Rb", "1a", 0, 0, 0], ["Rb", "2d", "1/3", "2/3", 0.2922], ["Sr", "1b", 0, 0, 0.5], ["Hg", "2d", "1/3", "2/3", 0.8386], ["Cl", "3e", 0.5, 0, 0], ["Cl", "6i", 0.1681, 0.8319, 0.683]], "relaxed_in": "r²SCAN+rVV10", "starting_structure": "a calculated one from the Alexandria database"}, "values": {"sites": {"Rb1": {"Vzz_1e21_V_per_m2": -0.29, "asymmetry": 0.0, "isotope": "87Rb", "quadrupole_coupling_size_MHz": 0.946, "highest_NQR_line_MHz": 0.473}, "Rb2": {"Vzz_1e21_V_per_m2": 0.36, "asymmetry": 0.0, "isotope": "87Rb", "quadrupole_coupling_size_MHz": 1.18, "highest_NQR_line_MHz": 0.588}, "Sr": {"Vzz_1e21_V_per_m2": -2.14, "asymmetry": 0.0, "isotope": "87Sr", "quadrupole_coupling_size_MHz": 15.8, "highest_NQR_line_MHz": 2.63}, "Hg": {"Vzz_1e21_V_per_m2": 0.7, "asymmetry": 0.0, "Vzz_axis": "along c", "isotope": "201Hg", "quadrupole_coupling_size_MHz": 6.56, "highest_NQR_line_MHz": 3.28}, "Cl1": {"Vzz_1e21_V_per_m2": 15.1, "asymmetry": 0.03, "isotope": "35Cl", "quadrupole_coupling_size_MHz": 29.9, "highest_NQR_line_MHz": 15.0}, "Cl2": {"Vzz_1e21_V_per_m2": 8.8, "asymmetry": 0.08, "isotope": "35Cl", "quadrupole_coupling_size_MHz": 17.4, "highest_NQR_line_MHz": 8.7}}}, "ground_state": {"method": "r²SCAN+rVV10", "program": "dft", "energy_above_hull_meV_per_atom": 67, "magnetic_order": "none"}, "run_times": {"this_property": ["r²SCAN+rVV10 single point with electric field gradients (15 atoms, 100 k-points): 22 s on 4 vCPUs (Intel Xeon)."]}}